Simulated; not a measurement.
{"material": "P6₃/mmc Ti₃Al(0001) on P6₃/mmc CrSb(0001)", "family": "joints between two conductors", "design": {"substrate": "CrSb", "film": "Ti3Al", "fit": 1}, "method": "One abrupt interface between two stoichiometric slabs in vacuum, at 0 K, with the film strained to the substrate. Indices are on the axes of each space group's standard setting. Each crystal was relaxed beforehand in r²SCAN+rVV10 in VASP. The learned potential PET-MAD ranked its faces and endings, and with D3 chose the arrangement, and but for magnetic metals and some other magnets set the film's thinning and inner displacements and each slab's far face, which DFT holds as they are. r²SCAN+rVV10 in our DFT code (PAW, 480 eV, dipole correction) relaxed up to 6 Å on each side of the interface, and the same atoms of each slab alone, for up to three pairs of endings. The values are those of the pair with the highest work of separation less the cost of its two cuts, which is the potential's less what the bare slabs gain in DFT.", "check_against_measurements": {"summary": "The works were compared with published values for 30 pairs. The 6 pairs of solid elements, whose values rest on estimated surface energies, were 0.27 J/m² off (root mean square), but the 24 of a metal on a carbide, nitride or boride, mostly measured as liquid drops and then raised by 28% (the median by which the solid metals' calculated surface energies exceed their liquids' measured surface tensions), were 1.3 J/m² too high on average, and their differences hardly beat predicting none (1.15 against 1.26 J/m²). The work functions of 41 faces, nearly all of elements, were 0.31 eV off, and 0.11 eV too low on average. Works between other compounds, and the distance, are unchecked. About a fifth of the library was added after this comparison: most of its magnets, ordered alloys and semimetals, every crystal of over 24 atoms, and those with Pr, Nd or a noble gas.", "properties": {"work of separation": {"bar": "missed, with an error in a change of 1.18 J/m², against a bar of 0.45 and 1.44 for predicting no change", "least_change_taken_as_resolved": "1.45 J/m²"}, "contact potential": {"bar": "missed, with an error in a change of 0.41 eV, against a bar of 0.30 and 0.82 for predicting no change", "least_change_taken_as_resolved": "0.45 eV"}}}, "warnings": ["r²SCAN often makes a magnetic metal's moments too large, as it may CrSb's.", "Nothing tests how far the two crystals would react in time, or whether this interface could be grown. Other faces, endings or oxygen contents can give very different values."], "substrate": {"formula": "CrSb", "space_group": "P6_3/mmc", "lattice_lengths_A": [4.161, 4.161, 5.501], "face": "(0001)", "cells_in_the_ending": 1, "outer_planes_before_relaxing": "Cr, Sb at 1.4 Å, Cr at 2.8 Å", "on_the_relaxed_bare_face": "each element's outermost atom lies at a depth of 0.0 Å for Cr and 1.3 Å for Sb", "space_group_note": "The group is that without the spins. The cell was relaxed in a magnetic order of lower symmetry.", "bare_work_function_eV": 3.45}, "film": {"formula": "Ti3Al", "space_group": "P6_3/mmc", "lattice_lengths_A": [5.74, 5.74, 4.624], "face": "(0001)", "cells_in_the_ending": 1, "outer_planes_before_relaxing": "Ti₃Al, Ti₃Al at 2.3 Å", "on_the_relaxed_bare_face": "each element's outermost atom lies at a depth of 0.0 Å for Al and 0.1 Å for Ti", "note": "The lattice lengths are the unstrained crystal's, and the bare levels the strained film's.", "bare_work_function_eV": 4.46}, "fit": "4 cells of Ti₃Al(0001) on 7 of CrSb(0001), with [2-1-10] along [5-4-10], in 105.0 Å² and 150 atoms; the film is strained by −4.1% and −4.1% in the plane and +2.2% along its normal", "values": {"work_of_separation_J_per_m2": 3.13, "shortest_distance_across_A": 2.4, "contact_potential_eV": 1.0}, "standard_errors": {}, "definitions": {"work_of_separation_J_per_m2": "The energy to part the interface into two relaxed slabs, with the film still strained.", "shortest_distance_across_A": "The shortest distance between an atom of the substrate and one of the film.", "contact_potential_eV": "The film's work function less the substrate's, on the bare faces that join."}, "search": ["the learned potential PET-MAD, with D3's dispersion, relaxed 32 placings of 2 pairs of endings, and has a work of separation of 4.31 J/m² for this one", "CrSb ends, before relaxing and in one cell of its face, in Cr, Sb at 1.4 Å, Cr at 2.8 Å", "Ti₃Al ends, before relaxing and in one cell of its face, in Ti₃Al, Ti₃Al at 2.3 Å", "the potential has no spin, and was given V in place of Cr", "in the search, magnetic CrSb kept its bulk's structure throughout"], "other_endings": [], "bonding": "shortest distance across 2.40 Å (Ti–Cr, the film's atom first); contacts within 1.17 times their covalent radii and 0.7 Å of both atoms' shortest: Ti–Cr 18.1 per nm² at 2.40–3.11 Å, Al–Cr 5.7 per nm² at 2.43–3.02 Å, Ti–Sb 5.7 per nm² at 2.94–3.36 Å", "magnetism": ["bulk CrSb is antiferromagnetic, with 3.4 µB on Cr, which came lowest from 6 collinear starts in VASP's r²SCAN before it was relaxed, by 107 meV for each magnetic atom; longer and non-collinear orders weren't tried, and the real crystal's may differ", "in our DFT code's spheres, which differ from VASP's, its magnetic atoms nearest the interface have 3.0 to 3.4 µB on Cr, against 3.9 µB on Cr at the bare face; inside the slab they have 3.2 µB on Cr", "CrSb's cells are counted as magnetic ones, and its slab's moments needn't cancel", "with spins started as in the bulk, the joined cell has 27.1 µB, and its parts 28.4"], "moments_of_the_structures_atoms_bohr_magnetons": [-0.28, 3.17, 0.03, -3.25, -0.02, 3.2, 0.01, -3.1, -0.0, 3.12, -0.28, 3.17, 0.03, -3.25, -0.01, 3.24, 0.01, -3.1, 0.01, 3.16, -0.28, 3.17, 0.03, -3.25, -0.02, 3.19, -0.0, -3.2, 0.03, 2.99, -0.28, 3.17, 0.03, -3.25, -0.02, 3.18, 0.01, -3.09, 0.02, 3.07, -0.28, 3.17, 0.03, -3.25, -0.01, 3.2, 0.02, -3.04, 0.01, 3.43, -0.28, 3.17, 0.03, -3.25, -0.01, 3.21, 0.01, -3.11, 0.01, 3.22, -0.28, 3.17, 0.03, -3.25, -0.01, 3.22, -0.0, -3.08, 0.01, 3.18, 0.74, 0.75, 0.77, 0.02, -0.18, -0.14, -0.18, -0.01, -0.06, -0.06, 0.06, -0.0, 0.15, 0.29, 0.18, 0.01, -0.66, -0.25, -0.59, -0.02, 0.77, 0.75, 0.75, 0.02, -0.17, -0.17, -0.15, -0.01, 0.02, -0.04, -0.04, -0.0, 0.2, 0.21, 0.25, 0.02, -0.62, -0.83, -0.61, 0.01, 0.76, 0.76, 0.74, 0.02, -0.19, -0.16, -0.15, -0.01, 0.0, -0.02, -0.06, -0.0, 0.17, 0.2, 0.23, 0.01, -0.61, -0.71, -0.65, -0.01, 0.75, 0.75, 0.75, 0.02, -0.16, -0.21, -0.18, -0.01, -0.0, 0.03, 0.03, -0.0, 0.19, -0.08, 0.18, 0.01, -0.18, -0.52, -0.29, -0.04], "structure": {"cell_A": [[-2.08, 10.81, 0.0], [-8.322, -7.207, 0.0], [0.0, 0.0, 38.4]], "symbols": "Sb Cr Sb Cr Sb Cr Sb Cr Sb Cr Sb Cr Sb Cr Sb Cr Sb Cr Sb Cr Sb Cr Sb Cr Sb Cr Sb Cr Sb Cr Sb Cr Sb Cr Sb Cr Sb Cr Sb Cr Sb Cr Sb Cr Sb Cr Sb Cr Sb Cr Sb Cr Sb Cr Sb Cr Sb Cr Sb Cr Sb Cr Sb Cr Sb Cr Sb Cr Sb Cr Ti Ti Ti Al Ti Ti Ti Al Ti Ti Ti Al Ti Ti Ti Al Ti Ti Ti Al Ti Ti Ti Al Ti Ti Ti Al Ti Ti Ti Al Ti Ti Ti Al Ti Ti Ti Al Ti Ti Ti Al Ti Ti Ti Al Ti Ti Ti Al Ti Ti Ti Al Ti Ti Ti Al Ti Ti Ti Al Ti Ti Ti Al Ti Ti Ti Al Ti Ti Ti Al Ti Ti Ti Al", "substrate_atoms": 70, "positions_from_the_learned_potential_A": [[-4.16, -2.4, 7.29], [-6.24, -3.6, 8.66], [-6.24, -1.2, 10.04], [-6.24, -3.6, 11.41], [-4.16, -2.4, 12.79], [-6.24, -3.6, 14.16], [-6.24, -1.2, 15.54], [-6.24, -3.6, 16.91], [-4.16, -2.4, 18.29], [-6.24, -3.6, 19.66], [-6.24, 1.2, 7.29], [-8.32, -0.0, 8.66], [-8.32, 2.4, 10.04], [-8.32, -0.0, 11.41], [-6.24, 1.2, 12.79], [-8.32, -0.0, 14.16], [-8.32, 2.4, 15.54], [-8.32, -0.0, 16.91], [-6.24, 1.2, 18.29], [-8.32, -0.0, 19.66], [-2.08, 1.2, 7.29], [-4.16, -0.0, 8.66], [-4.16, 2.4, 10.04], [-4.16, -0.0, 11.41], [-2.08, 1.2, 12.79], [-4.16, -0.0, 14.16], [-4.16, 2.4, 15.54], [-4.16, -0.0, 16.91], [-2.08, 1.2, 18.29], [-4.16, -0.0, 19.66], [-4.16, 4.8, 7.29], [-6.24, 3.6, 8.66], [-6.24, 6.01, 10.04], [-6.24, 3.6, 11.41], [-4.16, 4.8, 12.79], [-6.24, 3.6, 14.16], [-6.24, 6.01, 15.54], [-6.24, 3.6, 16.91], [-4.16, 4.8, 18.29], [-6.24, 3.6, 19.66], [-8.32, 4.8, 7.29], [0.0, 0.0, 8.66], [-8.32, -4.8, 10.04], [0.0, 0.0, 11.41], [-8.32, 4.8, 12.79], [0.0, 0.0, 14.16], [-8.32, -4.8, 15.54], [0.0, 0.0, 16.91], [-8.32, 4.8, 18.29], [0.0, 0.0, 19.66], [-8.32, -2.4, 7.29], [-2.08, 3.6, 8.66], [-2.08, 6.01, 10.04], [-2.08, 3.6, 11.41], [-8.32, -2.4, 12.79], [-2.08, 3.6, 14.16], [-2.08, 6.01, 15.54], [-2.08, 3.6, 16.91], [-8.32, -2.4, 18.29], [-2.08, 3.6, 19.66], [-2.08, 8.41, 7.29], [-4.16, 7.21, 8.66], [-2.08, -1.2, 10.04], [-4.16, 7.21, 11.41], [-2.08, 8.41, 12.79], [-4.16, 7.21, 14.16], [-2.08, -1.2, 15.54], [-4.16, 7.21, 16.91], [-2.08, 8.41, 18.29], [-4.16, 7.21, 19.66], [-8.81, 2.19, 31.01], [-6.83, 3.91, 31.01], [-6.33, 1.32, 31.01], [-7.32, -5.94, 31.11], [-7.85, 5.17, 28.72], [-9.91, 3.4, 28.72], [-8.34, -4.74, 28.72], [-7.31, 2.48, 28.68], [-8.85, 2.19, 26.34], [-6.8, 3.95, 26.34], [-6.3, 1.3, 26.34], [-7.32, -5.93, 26.34], [-7.87, 5.17, 24.0], [-9.87, 3.41, 24.02], [-8.37, -4.74, 23.92], [-7.31, 2.45, 24.0], [-8.79, 2.17, 21.54], [-6.71, 3.91, 21.84], [-6.31, 1.2, 21.2], [-7.27, -5.86, 21.63], [-7.77, -3.22, 31.01], [-5.79, -1.5, 31.01], [-5.29, -4.08, 31.01], [-8.36, -0.53, 31.11], [-6.81, -0.23, 28.72], [-8.87, -2.01, 28.72], [-9.38, 0.66, 28.72], [-6.27, -2.93, 28.68], [-7.8, -3.22, 26.34], [-5.76, -1.46, 26.34], [-5.26, -4.11, 26.34], [-8.36, -0.53, 26.34], [-6.71, -0.21, 24.01], [-8.87, -2.01, 24.06], [-9.42, 0.7, 24.04], [-6.32, -2.93, 23.96], [-8.02, -3.17, 21.35], [-5.82, -1.49, 21.46], [-5.19, -4.15, 21.74], [-8.33, -0.51, 21.99], [-4.65, 5.79, 31.01], [-2.66, 7.51, 31.01], [-2.17, 4.93, 31.01], [-3.16, -2.33, 31.11], [-3.69, 8.78, 28.72], [-5.75, 7.0, 28.72], [-4.18, -1.14, 28.72], [-3.15, 6.08, 28.68], [-4.68, 5.79, 26.34], [-2.64, 7.55, 26.34], [-2.14, 4.9, 26.34], [-3.16, -2.33, 26.34], [-3.71, 8.8, 24.0], [-5.77, 6.95, 24.0], [-4.19, -1.24, 24.0], [-3.14, 6.11, 23.95], [-4.63, 5.61, 21.45], [-2.46, 7.72, 21.38], [-2.07, 4.94, 21.73], [-3.14, -2.36, 21.66], [-3.61, 0.38, 31.01], [-1.62, 2.11, 31.01], [-1.13, -0.48, 31.01], [-4.2, 3.07, 31.11], [-2.65, 3.37, 28.72], [-4.71, 1.6, 28.72], [-5.22, 4.26, 28.72], [-2.11, 0.68, 28.68], [-3.64, 0.38, 26.34], [-1.6, 2.15, 26.34], [-1.1, -0.5, 26.34], [-4.2, 3.08, 26.34], [-2.66, 3.34, 23.93], [-4.74, 1.66, 23.96], [-5.15, 4.3, 23.96], [-2.11, 0.68, 24.04], [-3.83, 0.27, 21.97], [-1.64, 1.86, 21.28], [-1.12, -0.51, 21.78], [-4.17, 2.95, 21.46]], "relaxed_positions_A": [[-4.16, -2.4, 7.29], [-6.24, -3.6, 8.66], [-6.24, -1.2, 10.04], [-6.24, -3.6, 11.41], [-4.16, -2.4, 12.79], [-6.24, -3.6, 14.16], [-6.23, -1.19, 15.56], [-6.25, -3.61, 16.87], [-4.32, -2.3, 18.38], [-6.22, -3.9, 19.59], [-6.24, 1.2, 7.29], [-8.32, 0.0, 8.66], [-8.32, 2.4, 10.04], [-8.32, 0.0, 11.41], [-6.24, 1.2, 12.79], [-8.32, 0.0, 14.16], [-8.32, 2.37, 15.56], [-8.3, -0.04, 16.98], [-6.21, 1.2, 18.4], [-8.3, -0.07, 19.62], [-2.08, 1.2, 7.29], [-4.16, 0.0, 8.66], [-4.16, 2.4, 10.04], [-4.16, 0.0, 11.41], [-2.08, 1.2, 12.79], [-4.16, 0.0, 14.16], [-4.14, 2.41, 15.53], [-4.14, 0.05, 16.95], [-2.01, 1.29, 18.32], [-4.0, 0.11, 19.71], [-4.16, 4.8, 7.29], [-6.24, 3.6, 8.66], [-6.24, 6.01, 10.04], [-6.24, 3.6, 11.41], [-4.16, 4.8, 12.79], [-6.24, 3.6, 14.16], [-6.25, 6.0, 15.54], [-6.21, 3.57, 16.88], [-4.25, 4.88, 18.33], [-6.31, 3.65, 19.66], [-8.32, 4.8, 7.29], [0.0, 0.0, 8.66], [-8.32, -4.8, 10.04], [0.0, 0.0, 11.41], [-8.32, 4.8, 12.79], [0.0, 0.0, 14.16], [-8.34, -4.81, 15.55], [-0.03, -0.05, 16.89], [-8.31, 4.71, 18.1], [0.07, 0.03, 19.59], [-8.32, -2.4, 7.29], [-2.08, 3.6, 8.66], [-2.08, 6.01, 10.04], [-2.08, 3.6, 11.41], [-8.32, -2.4, 12.79], [-2.08, 3.6, 14.16], [-2.08, 6.03, 15.56], [-2.08, 3.66, 16.93], [-8.26, -2.49, 18.41], [-2.16, 3.73, 19.6], [-2.08, 8.41, 7.29], [-4.16, 7.21, 8.66], [-2.08, -1.2, 10.04], [-4.16, 7.21, 11.41], [-2.08, 8.41, 12.79], [-4.16, 7.21, 14.16], [-2.1, -1.19, 15.53], [-4.21, 7.26, 16.91], [-2.08, 8.37, 18.42], [-4.31, 7.31, 19.56], [-8.8, 2.17, 31.09], [-6.81, 3.89, 31.09], [-6.31, 1.31, 31.09], [-7.31, -5.95, 31.19], [-7.84, 5.16, 28.8], [-9.89, 3.38, 28.8], [-8.33, -4.76, 28.8], [-7.3, 2.46, 28.76], [-8.83, 2.17, 26.42], [-6.79, 3.93, 26.42], [-6.29, 1.28, 26.42], [-7.3, -5.95, 26.42], [-7.89, 5.17, 24.09], [-9.85, 3.38, 24.04], [-8.36, -4.77, 23.95], [-7.32, 2.41, 24.1], [-8.71, 2.17, 21.6], [-6.75, 3.91, 22.05], [-6.26, 1.19, 21.34], [-7.24, -5.89, 21.63], [-7.76, -3.24, 31.09], [-5.77, -1.51, 31.09], [-5.27, -4.1, 31.09], [-8.35, -0.55, 31.19], [-6.8, -0.25, 28.8], [-8.85, -2.02, 28.8], [-9.37, 0.64, 28.8], [-6.26, -2.95, 28.76], [-7.79, -3.24, 26.42], [-5.75, -1.47, 26.42], [-5.24, -4.12, 26.42], [-8.34, -0.54, 26.42], [-6.7, -0.22, 24.05], [-8.87, -2.04, 24.11], [-9.41, 0.66, 24.07], [-6.32, -2.94, 23.99], [-7.97, -3.22, 21.42], [-5.77, -1.53, 21.31], [-5.13, -4.17, 21.82], [-8.28, -0.54, 22.01], [-4.64, 5.77, 31.09], [-2.65, 7.49, 31.09], [-2.15, 4.91, 31.09], [-3.15, -2.35, 31.19], [-3.68, 8.76, 28.8], [-5.73, 6.99, 28.8], [-4.16, -1.16, 28.8], [-3.14, 6.06, 28.76], [-4.67, 5.77, 26.42], [-2.63, 7.54, 26.42], [-2.12, 4.88, 26.42], [-3.14, -2.35, 26.42], [-3.7, 8.77, 24.06], [-5.77, 6.92, 24.08], [-4.19, -1.28, 24.06], [-3.14, 6.1, 24.02], [-4.65, 5.62, 21.49], [-2.45, 7.71, 21.41], [-2.09, 4.99, 21.8], [-3.1, -2.39, 21.73], [-3.6, 0.37, 31.09], [-1.61, 2.09, 31.09], [-1.11, -0.49, 31.09], [-4.19, 3.06, 31.19], [-2.64, 3.36, 28.8], [-4.69, 1.58, 28.8], [-5.2, 4.25, 28.8], [-2.1, 0.66, 28.76], [-3.63, 0.37, 26.42], [-1.59, 2.13, 26.42], [-1.08, -0.52, 26.42], [-4.18, 3.06, 26.42], [-2.65, 3.32, 23.98], [-4.75, 1.67, 24.04], [-5.13, 4.29, 24.07], [-2.09, 0.66, 24.11], [-3.75, 0.3, 22.08], [-1.59, 1.9, 21.4], [-1.16, -0.57, 21.82], [-4.17, 2.96, 21.48]], "largest_force_eV_per_A": 0.241}, "run_times": ["structure search with the learned potential PET-MAD and D3 (150 atoms): 318 s on 16 vCPUs (AMD EPYC).", "r²SCAN+rVV10 relaxation of a slab in our DFT code, 3 runs (70 to 150 atoms): 102 to 3,416 s each on 16 vCPUs (AMD EPYC).", "r²SCAN+rVV10 single point of a slab in our DFT code (150 atoms): 851 s on 60 vCPUs (Intel Xeon).", "r²SCAN+rVV10 single point of a slab in our DFT code, 2 runs (70 to 80 atoms): 109 to 129 s each on 16 vCPUs (AMD EPYC)."]}